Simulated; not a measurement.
{"formula": "La8As3TeSe4", "space_group": "R-3m", "property": "orbital make-up of the electronic states", "method": {"name": "r²SCAN+rVV10, with Löwdin's projections of the states", "program": "our DFT code", "known_error": "In our tests on 61 crystals, our DFT code and VASP agreed within 0.05 eV on a centre and 1 point on a share nine times in ten, but another choice of orbitals often changes a share by 10 to 60% of itself, and typically moves a centre by 0.1 eV, or by 0.3 for an early metal's d and 0.7 for a metal's p."}, "notes": ["Our DFT code projects the states on free atoms' orbitals, made orthogonal by Löwdin's method, and our own script averages over energy, so counts and shares are approximate.", "A shell's centre is the mean energy of the middle 80% of its filled states, over all its element's atoms, and its marks are the means around their 10% and 90% points. Its count includes its share of the bonds, so a formally empty shell has one too.", "Energies are from the Fermi level, and states are counted down to −12 eV, or −17 for La 5d, As 4s, As 4p, Te 5s, Te 5p and Se 4p. A shell may have gaps between its marks, so its centre is a mean and needn't be a level. Weight in a distant band can pull a mark far out, and the centre too.", "Densities of states are of both spins, and are converged to about 5%, except beside narrow peaks and in dips. Those at the Fermi level are averaged over about 0.1 eV, so beside a steep edge they take in its tail.", "The rest of the states lies in shells that aren't named, such as most elements' outer s, or in no orbital, as between the atoms. Most metals' empty p shells aren't projected on, so their neighbours' counts and shares take in part of that weight.", "The d shell of La is wide enough to take in part of the neighbours' states, so its weight in the filled states and at the Fermi level can be too high.", "The f shell of La is empty in the free atom, so its count is mixed in from other states, and its weight in the filled states and at the Fermi level depends much on the projection.", "These states are calculated without spin–orbit coupling, which would split Se 4p and Te 5p."], "values": {"filled_shells": {"La 5d": {"electrons_per_atom": 2.0, "centre_eV": null, "lower_mark_eV": null, "upper_mark_eV": -0.3}, "La 4f": {"electrons_per_atom": 0.2, "centre_eV": -2.29, "lower_mark_eV": -4.5, "upper_mark_eV": -0.2}, "As 4s": {"electrons_per_atom": 1.5, "centre_eV": -10.6, "lower_mark_eV": -10.7, "upper_mark_eV": -10.5}, "As 4p": {"electrons_per_atom": 3.7, "centre_eV": -2.62, "lower_mark_eV": -3.4, "upper_mark_eV": -2.3}, "Te 5s": {"electrons_per_atom": 1.5, "centre_eV": -12.12, "lower_mark_eV": -12.2, "upper_mark_eV": -12.1}, "Te 5p": {"electrons_per_atom": 4.3, "centre_eV": -3.86, "lower_mark_eV": -5.0, "upper_mark_eV": -3.2}, "Se 4p": {"electrons_per_atom": 4.5, "centre_eV": -4.26, "lower_mark_eV": -5.0, "upper_mark_eV": -3.2}}, "states_at_the_fermi_level_per_eV_per_atom": 0.37, "mean_states_per_eV_per_atom_in_ranges_from_the_fermi_level": {"−1.5 to 0 eV": 0.21, "−0.3 to 0 eV": 0.41, "0 to 0.3 eV": 0.45, "0 to 1.5 eV": 0.92}, "shares_at_the_fermi_level_percent": {"La 5d": 74, "La 4f": 14, "Se 4p": 3, "As 4p": 3, "Te 5p": 1, "the rest": 4}, "states_at_the_fermi_level_per_eV_per_atom_of_its_element": {"La 5d": 0.55, "La 4f": 0.1, "As 4s": 0.001, "As 4p": 0.06, "Te 5s": 0.001, "Te 5p": 0.065, "Se 4p": 0.049}}, "structure": {"cell": {"a": 8.749, "c": 21.243}, "sites": [["La", "6c", 0, 0, 0.247], ["La", "18h", 0.1594, 0.8406, 0.0833], ["As", "9d", 0.5, 0, 0.5], ["Te", "3b", 0, 0, 0.5], ["Se", "3a", 0, 0, 0], ["Se", "9e", 0.5, 0, 0]], "relaxed_in": "r²SCAN+rVV10", "starting_structure": "a calculated one from the Alexandria database"}, "ground_state": {"method": "r²SCAN+rVV10", "program": "our DFT code", "energy_above_hull_meV_per_atom": 16, "magnetic_order": "none"}, "notes_on_the_results": {"notes": ["Part of La 5d lies far down, among the s bands, which pull its lower mark down to −8.7 eV, and can pull its centre too, which comes out at −3.11 eV, so neither is given as a value.", "Within 1.5 eV of the Fermi level the density of states, per eV and atom and averaged over about 0.1 eV, is highest (3.28) at the upper end of that range. Unaveraged, it is under 0.002, as in a gap or a very light band, from about −1.92 to −1.37 eV."]}, "run_times": {"this_property": ["Our DFT code, r²SCAN+rVV10 single point with density of states (16 atoms, 5×5×5 k-mesh, 9×9×9 k-mesh for the density of states): 65 s on 16 vCPUs (Intel Xeon)."]}}